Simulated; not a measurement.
{"formula": "Ge4Se3S", "space_group": "P-1", "property": "a dopant's or impurity's charge states, levels and formation energy", "of": {"defect": "Sb on Se's site", "site": ["Se", "2i", 0.3033, 0.2989, 0.3545]}, "series": ["Guests on Se's site in Ge4Se3S (P-1)", "Sb on Se's site in different crystals"], "results": {"r²SCAN+rVV10": {"method": {"name": "r²SCAN+rVV10 supercell at one k-point, searched from several starting structures in PBEsol, corrected for its size, and set against HSE06's band edges, with the energies of the states that are stable or nearly so from a larger supercell of 144 atoms at four k-points", "program": "VASP 6.6.1 for the supercells and the alignment of the band edges, and our DFT code for the host's permittivities, gap in HSE06 and competing phases, with our own scripts for the search, the relaxations and the size correction", "known_error": "As it's run here, 23 levels of single acceptors were 0.20 eV from measured ones on average, or 48% of their mean depth, and mostly too deep. It gave no value for 1 more, which may be the harder ones. The tests of the method as it's run here weren't blind: the calculation, and our rules for which values count, were refined after results on those cases had been seen, though nothing was fitted to them. With earlier builds and no larger supercell, a blind test missed our pass mark on 15 acceptors, whose depths were 0.20 eV from measured ones on average (75% of the mean depth), and mostly too large. Formation energies were checked only for 8 interstitial 3d metals in Si, and were 0.43 eV (16%) from measured ones on average, and mostly too low.", "formation_energies": "They are VASP's, all raised by 0.01 eV, which is our DFT code's difference from it on single points at a charge of −1, each with its own elements. That is because VASP's PAW files here are lighter."}, "values": {"host_band_gap_in_HSE06_eV": 1.46, "stable_charges": [0, -1], "further_charges_may_be_stable": true, "transition_levels": [{"charges": "0/-1", "above_valence_band_eV": 0.21, "below_conduction_band_eV": 1.25}], "formation_energy_with_fermi_level_at_valence_band_top_eV": {"0": 1.36, "-1": 1.57}, "growth_for_these_energies": {"favours_the_defect": "most", "chemical_potentials_from_elements_at_0_K_eV": {"Sb": 0.0, "Se": -0.48}, "in_equilibrium_with": ["the phases into which the crystal would decompose, in its place", "elemental Ge", "elemental Sb", "solid GeSe from Alexandria"]}, "unpaired_electrons": {"0": 1, "-1": 0}}, "bader_charges": {"method": "Bader's partition of r²SCAN+rVV10's density in our DFT code, on VASP's structures and spins, in units of e. They are usually much smaller than formal charges.", "by_the_cell's_charge": {"0": {"guest": -0.13, "atom_that_it_replaces": -0.68, "nearest_neighbours": [{"element": "Ge", "count": 5, "mean_charge": 0.6, "in_the_perfect_crystal": 0.73}]}, "−1": {"guest": -0.24, "atom_that_it_replaces": -0.68, "nearest_neighbours": [{"element": "Ge", "count": 6, "mean_charge": 0.59, "in_the_perfect_crystal": 0.73}]}}}, "second_code": {"method": "Our DFT code repeated the stable states in r²SCAN+rVV10 as single points on VASP's structures and spins, with its own PAW files and its own energies of the elements. It then searched each for a lower electronic state, with the spin free and the atoms held. The structures, the band edges, any change in a larger supercell and any hydrogen-like estimate are taken from the first calculation, so those aren't checked.", "levels_above_valence_band": {"(0/−1)": {"VASP_eV": 0.21, "dft_eV": 0.22, "difference_as_percent_of_the_gap": 0.5}}, "formation_energy_from_the_elements_in_mid_gap": {"VASP_eV": 1.32, "dft_eV": 1.33, "difference_as_percent": 0.9}, "search_by_charge": {"0": "It found no state more than 0.05 eV lower.", "−1": "It found no state more than 0.05 eV lower."}}}, "HSE06": {"method": {"name": "HSE06 supercell at one k-point, with the atoms relaxed from where r²SCAN+rVV10 left them after a search in PBEsol, and corrected for its size, with r²SCAN+rVV10's changes of energy in a larger supercell of 144 atoms at four k-points", "program": "Our DFT code, after the semilocal runs in VASP 6.6.1, with our own scripts for the search, the relaxations and the size correction", "known_error": "As it's run here, 22 levels of single acceptors were 0.12 eV from measured ones on average, or 29% of their mean depth. It gave no value for 2 more, which may be the harder ones. The tests of the method as it's run here weren't blind: the calculation, and our rules for which values count, were refined after results on those cases had been seen, though nothing was fitted to them."}, "values": {"host_band_gap_eV": 1.47, "stable_charges": [0, -1], "further_charges_may_be_stable": true, "transition_levels": [{"charges": "0/-1", "above_valence_band_eV": 0.36, "below_conduction_band_eV": 1.1, "doubt": "Its hole may be widely spread, which in so small a cell makes it too deep"}]}}, "DD-RSH-CAM": {"method": {"name": "DD-RSH-CAM supercell at one k-point, with the atoms relaxed from where r²SCAN+rVV10 left them after a search in PBEsol, and corrected for its size, with r²SCAN+rVV10's changes of energy in a larger supercell of 144 atoms at four k-points", "program": "Our DFT code, after the semilocal runs in VASP 6.6.1, with our own scripts for the search, the relaxations and the size correction", "known_error": "As it's run here, 20 levels of single acceptors were 0.53 eV from measured ones on average, or 122% of their mean depth, and mostly too deep. We count that as a miss. It gave no value for 4 more, which may be the harder ones. The tests of the method as it's run here weren't blind: the calculation, and our rules for which values count, were refined after results on those cases had been seen, though nothing was fitted to them."}, "values": {"host_band_gap_eV": 1.41, "stable_charges": [0, -1], "further_charges_may_be_stable": true, "transition_levels": [{"charges": "0/-1", "above_valence_band_eV": 0.38, "below_conduction_band_eV": 1.03, "doubt": "Its hole may be widely spread, which in so small a cell makes it too deep"}]}}}, "formation_energy_from_the_elements_in_mid_gap": {"about": "The guest comes from its element at 0 K, and any atom that it replaces returns to its own, so no compound limits their chemical potentials. The Fermi level is in the middle of HSE06's gap, and each method has its own lowest charge there. The elements have r²SCAN's structures and magnetic orders in each method, but for weak moments and moves worth under 0.05 eV, and any change that r²SCAN found in a larger supercell is added in each. Unless it's noted otherwise, the r²SCAN and rev-vdW-DF2 values are VASP's, shifted by our DFT code's difference from it on single points in r²SCAN. The HSE06 value comes from the same code and supercells as its levels, with no dispersion forces. The rev-vdW-DF2 value comes from single points in VASP on r²SCAN's structures and spins, at each charge within 0.5 eV of the lowest in r²SCAN. HSE06's and rev-vdW-DF2's formation energies haven't been checked against measurements.", "r²SCAN+rVV10": {"program": "VASP, shifted towards our DFT code", "charge": -1, "energy_eV": 1.33}, "HSE06": {"program": "our DFT code", "charge": -1, "energy_eV": 1.34, "by_charge_with_fermi_level_at_valence_band_top_eV": {"0": 1.71, "−1": 2.08}}, "rev-vdW-DF2": {"program": "VASP, shifted towards our DFT code", "charge": -1, "energy_eV": 1.32}, "agreement": {"on_the_sign": "they agree", "spread_eV": 0.02, "spread_as_percent_of_the_mean_size": 2}}, "explaining_quantities": {"about": "These are for the first supercell, and the charges that came out stable, except those whose energy is only an estimate. Each functional relaxes from the last one's structure, and stops once it's predicted to gain under 8 meV more (16 in r²SCAN, after its first step), so distances may be a few hundredths of an Å off its own minimum, or still the last one's. One k-point can split bonds that should be equal, by as much as 6% for a soft centre in a narrow gap, and so a splitting of that size doesn't show a real distortion. A guest's move off its site may be false too. Orbitals are Kohn–Sham ones at the supercell's one k-point, which misses the band edges, and count from that functional's own valence-band top with no correction for the cell's charge, so they aren't transition levels. The nearest atoms needn't all be bonded.", "host_band_edges_on_r²SCAN+rVV10's_structure_with_the_mean_potentials_aligned": {"r²SCAN+rVV10": {"valence_band_top_eV": 0.0, "conduction_band_bottom_eV": 1.1}, "HSE06": {"valence_band_top_eV": -0.16}}, "host_static_permittivity_in_r²SCAN_principal_values": [17.0, 17.6, 21.9], "r²SCAN+rVV10": {"moments_and_shares": "within VASP's atomic spheres", "nearest_atoms_of_the_replaced_atom_Å": {"Ge": [2.56, 2.57, 2.57]}, "by_charge": {"0": {"nearest_atoms_Å": {"Ge": [2.71, 2.72, 2.72, 3.16, 3.17, 3.32]}, "guest_off_its_site_Å": 0.15, "largest_move_of_a_host_atom_Å": 0.21, "the_cell's_moment_μB": 1, "moment_on_the_guest_μB": 0.15, "highest_filled_orbital": {"eV": 0.06}, "lowest_empty_orbital": {"eV": 0.33, "percent_on_the_guest": 18}}, "-1": {"nearest_atoms_Å": {"Ge": [2.69, 2.7, 2.72, 3.01, 3.22, 3.22]}, "guest_off_its_site_Å": 0.16, "largest_move_of_a_host_atom_Å": 0.21, "the_cell's_moment_μB": 0, "highest_filled_orbital": {"eV": 0.07, "percent_on_the_guest": 11}, "lowest_empty_orbital": {"eV": 1.23, "percent_on_the_guest": 1}}}}, "HSE06": {"moments_and_shares": "Hirshfeld's and Voronoi's, in our DFT code", "nearest_atoms_of_the_replaced_atom_Å": {"Ge": [2.56, 2.56, 2.57]}, "by_charge": {"0": {"nearest_atoms_Å": {"Ge": [2.71, 2.71, 2.71, 3.2, 3.2, 3.35]}, "guest_off_its_site_Å": 0.13, "largest_move_of_a_host_atom_Å": 0.21, "the_cell's_moment_μB": 1, "moment_on_the_guest_μB": 0.29, "highest_filled_orbital": {"eV": 0.09, "percent_on_the_guest": 16}, "lowest_empty_orbital": {"eV": 0.61, "percent_on_the_guest": 23}}, "-1": {"nearest_atoms_Å": {"Ge": [2.69, 2.7, 2.7, 3.01, 3.25, 3.25]}, "guest_off_its_site_Å": 0.14, "largest_move_of_a_host_atom_Å": 0.22, "the_cell's_moment_μB": 0, "highest_filled_orbital": {"eV": 0.1}, "lowest_empty_orbital": {"eV": 1.6, "percent_on_the_guest": 1}}}}, "DD-RSH-CAM": {"moments_and_shares": "Hirshfeld's and Voronoi's, in our DFT code", "nearest_atoms_of_the_replaced_atom_Å": {"Ge": [2.56, 2.57, 2.57]}, "by_charge": {"0": {"nearest_atoms_Å": {"Ge": [2.72, 2.72, 2.73, 3.18, 3.18, 3.32]}, "guest_off_its_site_Å": 0.14, "largest_move_of_a_host_atom_Å": 0.22, "the_cell's_moment_μB": 1, "moment_on_the_guest_μB": 0.26, "highest_filled_orbital": {"eV": 0.11, "percent_on_the_guest": 15}, "lowest_empty_orbital": {"eV": 0.63, "percent_on_the_guest": 21}}, "-1": {"nearest_atoms_Å": {"Ge": [2.7, 2.71, 2.72, 3.01, 3.24, 3.24]}, "guest_off_its_site_Å": 0.14, "largest_move_of_a_host_atom_Å": 0.22, "the_cell's_moment_μB": 0, "highest_filled_orbital": {"eV": 0.1}, "lowest_empty_orbital": {"eV": 1.55, "percent_on_the_guest": 1}}}}}, "structure": {"host": {"relaxed_in": "r²SCAN+rVV10", "relaxed_by": "our DFT code", "cell": {"a": 5.879, "b": 5.879, "c": 11.485, "alpha": 101.76, "beta": 102.22, "gamma": 100.71}, "sites": [["Ge", "2i", 0.1277, 0.246, 0.1248], ["Ge", "2i", 0.2418, 0.616, 0.6208], ["Ge", "2i", 0.2437, 0.8702, 0.3798], ["Ge", "2i", 0.3627, 0.2547, 0.8678], ["Se", "2i", 0.2075, 0.697, 0.1512], ["Se", "2i", 0.2975, 0.8064, 0.8498], ["Se", "2i", 0.3033, 0.2989, 0.3545], ["S", "2i", 0.1889, 0.2112, 0.6502]], "starting_structure": "an ordered model of a disordered alloy, made by putting other elements into a structure from the Materials Project or the Crystallography Open Database and relaxing it with the learned potential PET-OMat"}, "defect_in_r²SCAN+rVV10": {"supercell_vectors_Å": [[-11.759, 0.017, -0.021], [3.539, -2.952, -10.849], [-3.71, -11.548, 0.007]], "the_16_nearest_atoms_from_the_guest_by_charge_Å": {"0": [["Ge", 0.04, -2.68, 0.42], ["Ge", 2.64, 0.46, 0.45], ["Ge", -0.4, 0.3, -2.68], ["Ge", -3.15, 0.28, 0.15], ["Ge", -0.87, 3.04, 0.14], ["Ge", -1.27, 0.97, 2.91], ["Se", 3.05, -0.12, -2.08], ["Se", -0.4, 2.83, -2.34], ["Se", 0.67, -2.98, -2.08], ["Se", -2.89, -0.14, -2.35], ["Se", 1.24, 1.41, 3.22], ["S", -1.22, -1.44, 3.26], ["S", -2.32, -3.03, -0.05], ["S", 2.57, 2.84, -0.02], ["Ge", 2.3, -1.83, 2.89], ["S", -3.24, 2.68, -0.07]], "-1": [["Ge", 0.05, -2.68, 0.24], ["Ge", 2.66, 0.39, 0.24], ["Ge", -0.37, 0.26, -2.69], ["Ge", -1.24, 0.91, 2.58], ["Ge", -0.9, 3.09, 0.11], ["Ge", -3.21, 0.29, 0.11], ["Se", 1.23, 1.41, 3.12], ["S", -1.25, -1.47, 3.13], ["Se", -0.42, 2.81, -2.39], ["Se", -2.88, -0.13, -2.4], ["Se", 3.05, -0.12, -2.26], ["S", 2.58, 2.79, -0.15], ["Se", 0.62, -3.02, -2.26], ["S", -2.33, -3.02, -0.17], ["Ge", 2.24, -1.81, 2.79], ["S", -3.27, 2.7, -0.18]]}}}, "notes": {"on all the methods": ["Charges from +1 to −1 were calculated, in a supercell of 64 atoms whose images lie 11.8 Å apart. There, at one mean-value k-point, away from Γ, VASP relaxed 76 defect structures with PBEsol, and then, with r²SCAN+rVV10, the best at each charge that the defect held. A relaxation stops, often at its first step in the second functional, once it is predicted to gain under 4 meV more in the first or 8 meV in the second (16 after its first step), and that gain is counted. One that runs out of steps may have up to 50 meV left. The size correction (after Kumagai and Oba) uses a static permittivity of 17 to 22 by axis. Of the structures in PBEsol, 20 began from random distortions on the reported site, at charges of +1, 0 and −1. Where PBEsol left other forms near the best there, the lowest few were relaxed in r²SCAN+rVV10 too. That stage found no clearly lower state that is counted. Each of three sites of Se had its own search through the charges. The numbers here are for the site Se3, on which the defect costs least in r²SCAN+rVV10, to within 0.05 eV, at a charge of 0.", "The levels on the other sites are only for information, and are from r²SCAN+rVV10's energies in the first supercell, counted from HSE06's valence-band top. On Se1 it costs as much in mid-gap, and has (0/−1) at 0.21 eV. On Se2 it costs 0.03 eV more in mid-gap, and has (0/−1) at 0.23 eV.", "Only the nearest neighbours are listed, so longer bonds may be left out.", "An element's sites are numbered in the order in which the structure lists them.", "Every value leaves out spin–orbit coupling, which in r²SCAN+rVV10 hardly changes the host's gap.", "The host was relaxed with its symmetry kept. On a coarser k-mesh that both codes took, VASP's gap with the supercell's PAW files differs from our DFT code's in HSE06 by −0.006 eV (−0.4%), and in DD-RSH-CAM by +0.026 eV (+1.8%).", "DD-RSH-CAM's share of exact exchange comes from the electronic permittivity in r²SCAN, and wasn't made self-consistent. Fitted to the screening in the random-phase approximation on r²SCAN's bands, its inverse range is 1.24 Å⁻¹.", "The search can still miss a lower structure. In 91 settled defects of a random sample, twelve further random starting structures at each charge that they held lowered the least energy at some Fermi level by over 0.1 eV in 11, in r²SCAN's first supercell. The median of those falls was 0.4 eV (17% of the gap), and the largest 1.9 eV. Counting unstable charges too, 27 of 424 states fell by over 0.1 eV. This record's values include no such further random structures.", "To scale any error here, 0.1 eV is 6.9% of this crystal's gap in HSE06. The tests and other runs of ours that the methods' notes cite mostly used earlier builds of the programs."], "on r²SCAN+rVV10": ["Aligned by the mean electrostatic potential, HSE06's valence-band top lies 0.16 eV below r²SCAN+rVV10's, and its conduction-band bottom 0.19 eV above r²SCAN+rVV10's, whose gap is 1.10 eV with the supercell's settings. Unless it is said below, a deep level stays put while those edges move, so its depth changes by that edge's shift.", "With r²SCAN+rVV10, VASP also relaxed the states that are stable or nearly so in a larger supercell, of 144 atoms whose images lie 15.6 Å apart, and corrected them likewise. That changed their energies by +0.03 eV at 0 and 0.00 eV at −1. In that cell they and the perfect crystal were last relaxed with four k-points in place of one, which by itself changed their energies by up to 0.02 eV, except that a state with a trapped or a widely spread carrier kept one, and takes that change from a state without it. The results include those changes, while the structures and the relaxation that follows a capture are the first cell's. Any other charge takes the change of the nearest one that was repeated. Counting from the valence-band top, the first cell alone gave (0/−1) at 0.24 eV.", "At a charge of 0 the hole has a wide orbital made of the band's own states, so that hole's energy is counted from the valence-band top, and moves with it from r²SCAN to HSE06.", "At a charge of −1, it has 6 Ge at 2.69 to 3.22 Å, where Se had 5 Ge at 2.55 to 3.40 Å. At a charge of 0, with one unpaired electron, it has 5 Ge at 2.71 to 3.17 Å, where Se had 3 Ge at 2.56 Å.", "These energies put the crystal 31 meV per atom above its competing phases of other formulas, so it is taken as level with them, which narrows the chemical potentials' range or fixes them.", "The following capture's numbers are only for information, and aren't settled, since a carrier has a wide orbital, which so small a cell confines. At a charge of 0 the defect can capture an electron from the conduction-band bottom, which frees 1.25 eV. The atoms then move, by 4.1 amu^½ Å in mass-weighted distance, and give 0.20 eV to phonons, so the emission peaks at 1.04 eV. Of that relaxation, 0.05 eV is the correction for the cell's size, mostly for the ions' polarisation beyond it. The motion and its forces are only those within the cell. By the forces that set off that motion, the phonons' mean energy is 15 meV, and so the Huang–Rhys factor is 13. That makes the band 0.13 eV wide at half its height in the cold, and 0.24 eV at 300 K. The two states' parabolas cross 1.3 eV up, which is the classical barrier to capture without light. Any error in HSE06's gap passes into these energies.", "These further numbers aren't settled. A state at a charge of +1 isn't counted, since a carrier is too loosely held for this method to be trusted on its energy. If it is counted, then by r²SCAN+rVV10's own states, at +1, 0 and −1, (+1/0) lies 0.06 eV above the valence-band top. A carrier in a wide orbital is counted from its band edge there, and moves with it from r²SCAN to HSE06. The energy of so spread a hole depends on the cell. At its one k-point, the perfect crystal's highest filled level lies 0.16 eV below the valence-band top.", "The chemical potentials rest on energies at 0 K in r²SCAN+rVV10, by our DFT code, of the elements, the host and any competing phases, each relaxed within its symmetry and searched for lower magnetic states in small cells. Those phases were picked from lists of known and predicted crystals by earlier calculations and learned potentials' estimates, so one may have been missed. Unmeasured cells that seem to be only the host with a little of the guest weren't counted."], "on HSE06": ["Our DFT code then relaxed the perfect cell and three of the defect's structures in HSE06, on the same lattice but without dispersion forces. The perfect cell's atoms moved by up to 0.02 Å, which gained 0.02 eV, and the defect's structures were given the same moves beforehand. The valence-band top and the gap of 1.47 eV are HSE06's by our DFT code for the crystal's own cell, whose atoms were relaxed likewise, but on a k-mesh and with its symmetry kept. That widened the gap by 0.01 eV.", "A carrier that is widely spread in r²SCAN isn't shown to be localised in the hybrid. In so small a cell such a hole's exchange with itself and the size correction tend to make its level too deep, and it may really be shallow.", "At each structure's end our DFT code searched for a lower electronic state, with the net spin free. The atoms were held in that search, so it can miss a state that is lower only once they have moved. For the states that count it found none more than 0.03 eV lower.", "With r²SCAN+rVV10, VASP also relaxed the states that are stable or nearly so in a larger supercell, of 144 atoms whose images lie 15.6 Å apart, and corrected them likewise. That changed their energies by +0.03 eV at 0 and 0.00 eV at −1. In that cell they and the perfect crystal were last relaxed with four k-points in place of one, which by itself changed their energies by up to 0.02 eV, except that a state with a trapped or a widely spread carrier kept one, and takes that change from a state without it. HSE06 wasn't run in that cell, and its energies at those charges are given the same changes. Any other charge takes the change of the nearest one that was repeated.", "As the Fermi level rises through the gap, the defect's charge goes from 0 to −1. (0/−1) lies 0.36 eV above the valence-band top and 1.10 eV below the conduction-band bottom. No positive state was found to be stable in the gap.", "Counting from the valence-band top, the study from r²SCAN+rVV10's energies, in HSE06's gap of 1.46 eV on r²SCAN's structure, has (0/−1) at 0.21 eV.", "At a charge of −1, it has 6 Ge at 2.69 to 3.25 Å, where Se had 5 Ge at 2.54 to 3.41 Å. At a charge of 0, with one unpaired electron, it has 5 Ge at 2.71 to 3.20 Å, where Se had 3 Ge at 2.54 to 2.57 Å.", "The defect's own relaxation in HSE06 gained 0.02 eV at 0 and 0.02 eV at −1.", "The following capture's numbers are only for information, and aren't settled, since a carrier has a wide orbital, which so small a cell confines. At a charge of 0 the defect can capture an electron from the conduction-band bottom, which frees 1.10 eV. The atoms then move, by 4.1 amu^½ Å in mass-weighted distance, and give 0.22 eV to phonons, so the emission peaks at 0.88 eV. Of that relaxation, 0.05 eV is the correction for the cell's size, mostly for the ions' polarisation beyond it. The motion and its forces are only those within the cell. By the forces that set off that motion, the phonons' mean energy is 16 meV, and so the Huang–Rhys factor is 14. That makes the band 0.14 eV wide at half its height in the cold, and 0.26 eV at 300 K. The two states' parabolas cross 0.86 eV up, which is the classical barrier to capture without light. Any error in HSE06's gap passes into these energies.", "These further numbers aren't settled. A state at a charge of +1 isn't counted, since a carrier is held only weakly or loosely, and a distortion that wasn't calculated might trap it. If it is counted, then by HSE06's own states, at +1, 0 and −1, (+1/0) lies 0.22 eV above the valence-band top."], "on DD-RSH-CAM": ["Our DFT code then relaxed the perfect cell and three of the defect's structures in DD-RSH-CAM, on the same lattice but without dispersion forces. The perfect cell's atoms moved by up to 0.02 Å, which gained 0.01 eV, and the defect's structures were given the same moves beforehand. The valence-band top and the gap of 1.41 eV are DD-RSH-CAM's by our DFT code for the crystal's own cell, whose atoms were relaxed likewise, but on a k-mesh and with its symmetry kept. That hardly changed the gap. DD-RSH-CAM's share of exact exchange falls from 100% at short range to 8% at long range, which is the inverse of the crystal's electronic permittivity, and is half way between at 0.4 Å.", "A carrier that is widely spread in r²SCAN isn't shown to be localised in the hybrid. In so small a cell such a hole's exchange with itself and the size correction tend to make its level too deep, and it may really be shallow.", "At each structure's end our DFT code searched for a lower electronic state, with the net spin free. The atoms were held in that search, so it can miss a state that is lower only once they have moved. For the states that count it found none more than 0.03 eV lower.", "With r²SCAN+rVV10, VASP also relaxed the states that are stable or nearly so in a larger supercell, of 144 atoms whose images lie 15.6 Å apart, and corrected them likewise. That changed their energies by +0.03 eV at 0 and 0.00 eV at −1. In that cell they and the perfect crystal were last relaxed with four k-points in place of one, which by itself changed their energies by up to 0.02 eV, except that a state with a trapped or a widely spread carrier kept one, and takes that change from a state without it. DD-RSH-CAM wasn't run in that cell, and its energies at those charges are given the same changes. Any other charge takes the change of the nearest one that was repeated.", "As the Fermi level rises through the gap, the defect's charge goes from 0 to −1. (0/−1) lies 0.38 eV above the valence-band top and 1.03 eV below the conduction-band bottom. No positive state was found to be stable in the gap.", "Counting from the valence-band top, the study from r²SCAN+rVV10's energies, in HSE06's gap of 1.5 eV, has (0/−1) at 0.21 eV. That puts (0/−1) 1.25 eV below HSE06's conduction-band bottom.", "At a charge of −1, it has 6 Ge at 2.70 to 3.24 Å, where Se had 5 Ge at 2.55 to 3.40 Å. At a charge of 0, with one unpaired electron, it has 5 Ge at 2.72 to 3.18 Å, where Se had 3 Ge at 2.56 Å.", "The defect's own relaxation in DD-RSH-CAM gained 0.02 eV at 0 and 0.02 eV at −1.", "The following capture's numbers are only for information, and aren't settled, since a carrier has a wide orbital, which so small a cell confines. At a charge of 0 the defect can capture an electron from the conduction-band bottom, which frees 1.03 eV. The atoms then move, by 4.0 amu^½ Å in mass-weighted distance, and give 0.20 eV to phonons, so the emission peaks at 0.83 eV. Of that relaxation, 0.05 eV is the correction for the cell's size, mostly for the ions' polarisation beyond it. The motion and its forces are only those within the cell. By the forces that set off that motion, the phonons' mean energy is 16 meV, and so the Huang–Rhys factor is 13. That makes the band 0.13 eV wide at half its height in the cold, and 0.24 eV at 300 K. The two states' parabolas cross 0.85 eV up, which is the classical barrier to capture without light. Any error in DD-RSH-CAM's gap passes into these energies.", "These further numbers aren't settled. A state at a charge of +1 isn't counted, since a carrier is held only weakly or loosely, and a distortion that wasn't calculated might trap it. If it is counted, then by DD-RSH-CAM's own states, at +1, 0 and −1, (+1/0) lies 0.27 eV above the valence-band top."]}, "run_times": ["HSE06 single point, with a search for lower states, in our DFT code, 2 runs (64 atoms): 188 to 206 s each on 8 vCPUs (AMD EPYC, Intel Xeon).", "HSE06 relaxation, with a search for lower states, in our DFT code, 4 runs (64 atoms): 131 to 2,104 s each on 8 vCPUs (AMD EPYC, Intel Xeon).", "HSE06 band edges of the host in our DFT code (16 atoms): 18 s on 16 vCPUs (AMD EPYC).", "HSE06 relaxation of the host's own cell in our DFT code (16 atoms): 236 s on 8 vCPUs (Intel Xeon).", "HSE06 band edges of the host in our DFT code (16 atoms): 35 s on 8 vCPUs (AMD EPYC).", "DD-RSH-CAM single point, with a search for lower states, in our DFT code, 2 runs (64 atoms): 311 to 412 s each on 8 vCPUs (AMD EPYC, Intel Xeon).", "DD-RSH-CAM relaxation, with a search for lower states, in our DFT code, 4 runs (64 atoms): 286 to 2,576 s each on 8 vCPUs (AMD EPYC, Intel Xeon).", "DD-RSH-CAM band edges of the host in our DFT code (16 atoms): 32 s on 16 vCPUs (AMD EPYC).", "DD-RSH-CAM relaxation of the host's own cell in our DFT code (16 atoms): 495 s on 8 vCPUs (Intel Xeon).", "DD-RSH-CAM band edges of the host in our DFT code (16 atoms): 177 s on 8 vCPUs (Intel Xeon).", "HSE06 single point of a reference in our DFT code, 2 runs (2 to 3 atoms): 17 to 18 s each on 8 vCPUs (AMD EPYC).", "r²SCAN+rVV10 single point, with a search for lower states, in our DFT code, 3 runs (64 atoms): 64 to 277 s each on 8 vCPUs (AMD EPYC, Intel Xeon).", "r²SCAN+rVV10 single point of a reference in our DFT code, 2 runs (2 to 3 atoms): 3 to 10 s each on 8 vCPUs (AMD EPYC)."]}